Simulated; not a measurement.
{"formula": "WS2", "space_group": "P6_3/mmc", "property": "point defect", "of": {"defect": "Nb on W's site"}, "method": {"name": "HSE06 supercell at one k-point, with the atoms relaxed from where r²SCAN+rVV10 left them after a search in PBEsol, and corrected for its size, with r²SCAN+rVV10's changes of energy in a larger supercell of 114 atoms", "program": "VASP 6.6.1, with our DFT code for the band gap and the permittivities, and pydefect 0.10.1 for the correction", "known_error": "Only two deep acceptors' levels were checked, which were 0.06 and 0.13 eV deeper than measured; those tests had no larger supercell and no relaxation in the hybrid."}, "notes": ["Charges from +1 to −1 were calculated, in a supercell of 54 atoms whose images lie 9.5 Å apart. There, at one mean-value k-point, away from Γ, VASP relaxed nine defect structures with PBEsol, and then, with r²SCAN+rVV10, the best at each charge that the defect held. A relaxation stops, often at its first step in the second functional, once it is predicted to gain under 4 meV more in the first or 8 meV in the second, and that gain is counted. One that runs out of steps may have up to 50 meV left. The size correction (after Kumagai and Oba) uses a static permittivity of 5.4 to 13.3 by axis.", "Where Nb has a partly filled d or f shell, its levels are less sure, since its starting structures and spins are r²SCAN's, and a hybrid too can misplace such a shell.", "Only the nearest neighbours are listed, so longer bonds may be left out.", "The remaining notes are on the crystal's structure and ground state.", "The gap in r²SCAN+rVV10 is typically 20 to 30% too narrow, by our tests."], "caution": "Some of these results are doubtful; see the notes after them.", "values": {"host_band_gap_eV": 1.59, "stable_charges": [0, -1], "transition_levels": [{"charges": "0/-1", "above_valence_band_eV": null, "below_conduction_band_eV": null}]}, "structure": {"cell": {"a": 3.17, "c": 12.492}, "sites": [["W", "2c", "1/3", "2/3", 0.25], ["S", "4f", "1/3", "2/3", 0.6249]], "relaxed_in": "r²SCAN+rVV10", "starting_structure": "a measured one from the Crystallography Open Database"}, "ground_state": {"method": "r²SCAN+rVV10", "program": "our DFT code", "energy_above_hull_meV_per_atom": 0, "magnetic_order": "none"}, "notes_on_the_results": {"notes": ["VASP then relaxed the perfect cell and three of the defect's structures in HSE06, on the same lattice but without dispersion forces. The perfect cell's atoms moved by up to 0.02 Å, which gained 0.13 eV, and the defect's structures were given the same moves beforehand. The valence-band top is the perfect cell's highest level, moved by r²SCAN's step from its k-point to the true top. The gap of 1.59 eV is HSE06's by our DFT code on r²SCAN's structure, plus the 0.01 eV by which relaxing widened it at the cell's k-point. These values leave out spin–orbit coupling, which narrows the ground state's gap by 0.05 eV.", "A carrier is widely spread in the hybrid. In so small a cell its exchange with itself and the size correction then make its level too deep, so that isn't settled. In our tests such acceptors came out 0.15 to 0.35 eV deeper than measured.", "With r²SCAN+rVV10, VASP also relaxed the states that are stable or nearly so in a larger supercell, of 114 atoms whose images lie 13.8 Å apart, and corrected them likewise. That changed their energies by −0.06 eV at 0 and −0.05 eV at −1. HSE06 wasn't run in that cell, and its energies at those charges are given the same changes.", "As the Fermi level rises through the gap, the defect's charge goes from 0 to −1. (0/−1) isn't settled, and came out 0.18 eV above the valence-band top and 1.41 eV below the conduction-band bottom. No positive state was found to be stable in the gap (though the crossing (+1/0) lies only 0.21 eV inside the valence band).", "Counting from the valence-band top, the study from r²SCAN+rVV10's energies, in HSE06's gap of 1.58 eV on r²SCAN's structure, has (0/−1) shallow, about 0.094 eV from the valence-band top by a hydrogen-like model.", "At a charge of 0, with one unpaired electron, it has 6 S at 2.43 Å, where W had 6 S at 2.40 Å. At a charge of −1, it has 6 S at 2.44 Å, where W had 6 S at 2.40 Å.", "The defect's own relaxation in HSE06 gained 0.00 eV at +1, 0.00 eV at 0 and 0.00 eV at −1. At a charge of 0 a carrier has a wide orbital, which in so small a cell gains up to 0.13 eV too much by exchange with itself, so it may be bound that much less.", "The following capture's numbers are only for information, and aren't settled, since its level isn't. At a charge of 0 the defect can capture an electron from the conduction-band bottom, which frees 1.41 eV. The atoms then move, by 0.4 amu^½ Å in mass-weighted distance, and give 0.01 eV to phonons, so the emission peaks at 1.40 eV. They relax too little within the cell for the phonons' energy to be told from noise, but by a classical estimate the band is 0.05 eV wide at half its height at 300 K. The two states' parabolas cross 48.8 eV up, which is the classical barrier to capture without light. Any error in HSE06's gap passes into these energies."]}, "run_times": {"this_property": ["Our DFT code, r²SCAN single point, 2 runs (6 atoms): 5 s (98 k-points) and 5 s (432 k-points) on 4 vCPUs (AMD EPYC).", "Our DFT code, r²SCAN single point with band energies, 4 runs (6 atoms): from 4 s (98 k-points, bands at 7 k-points) to 5 s (98 k-points, bands at 21 k-points) on 4 vCPUs (AMD EPYC), summing to 18 s.", "Our DFT code, HSE06 single point with band energies (6 atoms, 243 k-points, bands at 4 k-points): 33 s on 16 vCPUs (AMD EPYC).", "Our DFT code, r²SCAN DFPT Γ-point phonons, permittivity and Born charges with their ground state (6 atoms, 243 k-points, 243-point k-mesh for the density and further k-points of its own for the field's response): 18 s on 16 vCPUs (AMD EPYC).", "pydefect, finite-size charge corrections, 14 runs: 2 to 3 s each on 4 vCPUs (AMD EPYC), summing to 29 s.", "Its runs, timed or not, include those on the perfect crystal, and the semilocal search for the defect's structures."]}}